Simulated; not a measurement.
{"formula": "Ag3NbSe2S2", "space_group": "Cmm2", "property": "second-order optical susceptibility", "method": {"name": "r²SCAN perturbation theory to third order, for the electrons at low frequency with the ions held, on the structure from r²SCAN+rVV10", "program": "The DFT code, with our own scripts for the figures over directions", "known_error": "In our tests on 17 crystals with gaps over 1.5 eV in r²SCAN, a main entry was typically 15% from the one measured with infrared light and at worst 3 times it, in NaNO₂, and small entries were far rougher."}, "notes": ["The response has local fields but no excitons, and keeps r²SCAN's own gap, which is about 1.7 eV on its k-mesh, though a mesh can miss the band edges.", "d is half of χ⁽²⁾, in Voigt's notation with x, y and z along a, b and c. Symmetry, and Kleinman's at low frequency, gives the entries that aren't listed, and all change sign in the inverted crystal.", "A powder's d is Kurtz and Perry's root mean square over orientations, which ignores phase matching. The largest d is a size, without its sign.", "The remaining notes are on the crystal's structure and ground state.", "r²SCAN+rVV10 puts Cu's and Ag's filled d levels too high, so such a compound's gap is typically 0.6 to 1.1 eV too narrow, and can close."], "values": {"powder_d_pm_per_V": 4.1, "largest_d_with_pump_and_harmonic_polarised_alike_pm_per_V": 6.08, "light_polarised_for_that_d": "at θ = 16° from z and φ = 90° from x", "d_pm_per_V": {"d33": -6.07, "d31": 4.58, "d32": -3.16}, "refractive_indices_for_light_polarised": {"along a": 2.272, "along b": 2.295, "along c": 2.269}, "miller_ratio_pm_per_V": 0.056}, "structure": {"cell": {"a": 8.347, "b": 8.773, "c": 6.051}, "sites": [["Ag", "2a", 0, 0, 0], ["Ag", "4c", 0.25, 0.25, 0.4981], ["Nb", "2a", 0, 0, 0.4995], ["Se", "4d", 0.2452, 0, 0.7348], ["S", "4e", 0, 0.2163, 0.2748]], "relaxed_in": "r²SCAN+rVV10", "starting_structure": "a calculated one from the Open Quantum Materials Database"}, "ground_state": {"method": "r²SCAN+rVV10", "program": "dft", "energy_above_hull_meV_per_atom": 60, "magnetic_order": "none"}, "notes_on_the_results": {"notes": ["Miller's ratio is the powder's d over the cube of the mean linear susceptibility. The run bounds its own numerical error at 0.03 pm/V in an entry of d."]}, "run_times": {"this_property": ["r²SCAN DFPT Raman tensors and χ⁽²⁾ with their ground state (8 atoms, 4×4×4 k-mesh, 6×6×6 k-mesh for the density and further k-points of its own for the field's response): 86 s on 16 vCPUs (AMD EPYC)."]}}